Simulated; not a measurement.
{"formula": "Hf3N4", "space_group": "I-43d", "property": "infrared spectrum", "method": {"name": "r²SCAN, from the harmonic vibrations at Γ and the Born charges", "program": "dft", "known_error": "In our tests of r²SCAN on 200 measured infrared and Raman lines of 41 crystals, half of the frequencies were within 1.6% and nine in ten within 7%, soft ones worst, but no intensity was compared with a measurement."}, "notes": ["By symmetry, the optical modes are A1 + 3E, seen in Raman spectra alone; 5T2, seen in both Raman and infrared spectra; and 2A2 + 5T1, seen in neither.", "The lines are at their harmonic, transverse frequencies. Stability away from Γ wasn't calculated. Only some are described one by one, mostly the strongest. Intensities are areas, averaged over directions and for a mole of the formula as it's written. A relative one has the largest as 100, and is null where symmetry forbids the line. Only the main shares of the kinetic energy are given. A line with no motion named may still stretch bonds.", "The values leave out spin–orbit coupling.", "The remaining notes are on the crystal's structure and ground state.", "The measured crystal that matches it was made under high pressure, and may be only metastable at normal pressure.", "A real form can lie above another if it is made at high pressure or temperature. DFT can also misrank two forms, as r²SCAN puts rutile above anatase, and hcp Co above bcc.", "The gap in r²SCAN is typically 20 to 30% too narrow, by our tests.", "With spin–orbit coupling a gap in r²SCAN is usually too narrow, so it needn't be nearer the real one than the gap without."], "caution": "The crystal's structure or ground state is in some doubt; see the notes after the results.", "structure": {"cell": {"a": 6.707}, "sites": [["Hf", "12a", 0.375, 0, 0.25], ["N", "16c", 0.065, 0.065, 0.065]], "relaxed_in": "r²SCAN", "starting_structure": "a measured one from the Crystallography Open Database"}, "values": {"infrared_active_lines": 5, "strongest_line_cm-1": 319, "its_intensity_km_per_mol": 9285, "total_intensity_km_per_mol": 13162, "highest_polar_longitudinal_frequency_cm-1": 636, "lines": [{"frequency_cm-1": 91, "symmetry": "T2", "relative_intensity": 0, "raman_active": true, "kinetic_energy": "Hf 99%"}, {"frequency_cm-1": 210, "symmetry": "T2", "relative_intensity": 16, "raman_active": true, "kinetic_energy": "Hf 85%"}, {"frequency_cm-1": 319, "symmetry": "T2", "relative_intensity": 100, "raman_active": true, "kinetic_energy": "N 79%, Hf 21%", "motion": "stretches Hf–N"}, {"frequency_cm-1": 412, "symmetry": "T2", "relative_intensity": 26, "raman_active": true, "kinetic_energy": "N 97%", "motion": "stretches Hf–N"}, {"frequency_cm-1": 702, "symmetry": "E", "relative_intensity": null, "raman_active": true, "kinetic_energy": "N 100%", "motion": "stretches Hf–N"}], "all_absorbing_lines_cm-1": [91, 210, 319, 412, 519], "their_relative_intensities": [0, 16, 100, 26, 0]}, "ground_state": {"method": "r²SCAN", "program": "dft", "energy_above_hull_meV_per_atom": 87, "magnetic_order": "none"}, "notes_on_the_results": {"notes": ["The Born charges, as means over directions and each element's atoms, are 5.02 for Hf and −3.76 for N. A flat surface's strongest phonon polariton, at which the permittivity is −1, lies at 615 cm⁻¹.", "The remaining notes are on the crystal's structure and ground state.", "The crystal lies 87 meV per atom above another structure of this formula, one from OQMD in space group C2/m."]}, "run_times": {"this_property": ["r²SCAN DFPT Γ-point phonons, permittivity and Born charges with their ground state (14 atoms, 6×6×6 k-mesh, 8×8×8 k-mesh for the field's response in a reduced basis): 4.4 min on 16 vCPUs (AMD EPYC)."]}}